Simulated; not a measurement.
{"formula": "Ca4PdGe", "space_group": "C2/c", "property": "electric field gradients and quadrupole couplings", "method": {"name": "r²SCAN", "program": "our DFT code", "known_error": "In our tests on 74 crystals, 83 quadrupole couplings of various elements lay typically 10% from the measured ones, and within 25% four times in five, though small ones can be far off."}, "notes": ["The gradients are for atoms at rest. Vzz is the tensor's principal value of largest size. A coupling is the size of eQVzz/h, for the isotope's tabulated quadrupole moment Q (Stone, IAEA, INDC(NDS)-0833, 2021). A site's number counts its element's sites in the structure's order.", "The gradient at Pd is what is left of large parts that cancel. In our repeats of gradients over 0.3 × 10²¹ V/m² that passed our other checks, our DFT code's and VASP's sizes differed by over a quarter at 3 of 36 sites of Pd and 12 of 55 of Pt."], "caution": "Some of these results are doubtful; see the notes after them.", "structure": {"cell": {"a": 9.368, "b": 13.664, "c": 6.67, "beta": 124.4}, "sites": [["Ca", "8f", 0.1257, 0.1822, 0.0941], ["Ca", "8f", 0.2013, 0.4448, 0.2653], ["Pd", "4e", 0, 0.0055, 0.25], ["Ge", "4e", 0, 0.6347, 0.25]], "relaxed_in": "r²SCAN", "starting_structure": "a calculated one from the Alexandria database"}, "values": {"sites": {"Ca1": {"Vzz_1e21_V_per_m2": 1.73, "asymmetry": 0.87, "Vzz_axis": "at 80° to its shortest bond (to Pd)", "isotope": "43Ca", "quadrupole_coupling_size_MHz": 1.71, "highest_NQR_line_MHz": 0.336}, "Ca2": {"Vzz_1e21_V_per_m2": 3.02, "asymmetry": 0.85, "Vzz_axis": "at 87° to its shortest bond (to Pd)", "isotope": "43Ca", "quadrupole_coupling_size_MHz": 2.98, "highest_NQR_line_MHz": 0.588}, "Pd": {"Vzz_1e21_V_per_m2": 10.5, "asymmetry": 0.41, "isotope": "105Pd", "quadrupole_coupling_size_MHz": 167, "highest_NQR_line_MHz": 48.5}, "Ge": {"Vzz_1e21_V_per_m2": 6.0, "asymmetry": 0.11, "isotope": "73Ge", "quadrupole_coupling_size_MHz": 28.5, "highest_NQR_line_MHz": 4.74}}}, "ground_state": {"method": "r²SCAN", "program": "our DFT code", "energy_above_hull_meV_per_atom": 77, "magnetic_order": "none"}, "notes_on_the_results": {"notes": ["At Pd and Ge, a coarser mesh of k-points may change the gradient by up to a quarter, or by 0.04 × 10²¹ V/m² where it is small.", "Where the asymmetry is near 1, Vzz's sign and axis say little."]}, "run_times": {"this_property": ["Our DFT code, r²SCAN single point with electric field gradients, 2 runs (12 atoms): 14 s (288 k-points) and 30 s (540 k-points) on 16 vCPUs (AMD EPYC)."]}}